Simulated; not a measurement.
{"formula": "NiPtSb4", "space_group": "P2/m", "property": "Mössbauer parameters", "of": {"nucleus": "121Sb"}, "method": {"name": "r²SCAN", "program": "dft", "known_error": "In our tests its isomer shifts missed 16 measured ones by 0.5 mm/s on average, and its quadrupole couplings missed 83 measured ones of various elements, three of them Sb's, by 10% in the median."}, "notes": ["The parameters are for atoms at rest. Velocities are for the γ ray of 37.13 keV. The coupling is eQVzz, for the ground level's tabulated quadrupole moment Q of −543 mb (Stone, IAEA, INDC(NDS)-0833, 2021). A site's number counts its element's sites in the structure's order.", "The isomer shift is against InSb, from the density at the nucleus by a straight line that is fitted to the measured shifts of 16 sites. In our tests that line put InSb itself at +0.47 mm/s, and not at zero. How well it ranks similar crystals hasn't been tested.", "Spin–orbit coupling is left out, which can move the gradients at and beside Pt and Sb. In our tests it moved some heavy elements' by next to nothing, and Bi's in Bi₂Se₃ by over half."], "caution": "The crystal's structure or ground state is in some doubt; see the notes after the results.", "structure": {"cell": {"a": 5.286, "b": 3.986, "c": 6.414, "beta": 90.61}, "sites": [["Ni", "1a", 0, 0, 0], ["Pt", "1h", 0.5, 0.5, 0.5], ["Sb", "2m", 0.2061, 0, 0.3572], ["Sb", "2n", 0.2744, 0.5, 0.8722]], "relaxed_in": "r²SCAN", "starting_structure": "a guess, made by putting other elements into another crystal's structure, and relaxing or resizing it with learned potentials"}, "values": {"sites": {"Sb1": {"isomer_shift_mm_per_s": -0.46, "quadrupole_coupling_mm_per_s": -3.5, "Vzz_1e21_V_per_m2": 7.98, "asymmetry": 0.66, "Vzz_axis": "at 81° to its shortest bond (to Ni)"}, "Sb2": {"isomer_shift_mm_per_s": -0.9, "quadrupole_coupling_mm_per_s": -3.7, "Vzz_1e21_V_per_m2": 8.44, "asymmetry": 0.24, "Vzz_axis": "towards a neighbouring Sb"}}, "mean_isomer_shift_mm_per_s": -0.68}, "ground_state": {"method": "r²SCAN", "program": "dft", "energy_above_hull_meV_per_atom": 11, "magnetic_order": "none"}, "notes_on_the_results": {"notes": ["By Löwdin's projections, Sb1's valence shell holds 1.72 s and 3.31 p electrons, of which the p orbital along the axis of Vzz holds 1.02 electrons, and the two across it 1.15 each on average; Sb2's valence shell holds 1.75 s and 3.33 p electrons, of which the p orbital along the axis of Vzz holds 1.01 electrons, and the two across it 1.16 each on average. These counts move charge from anions to cations, so they compare only between sites with like neighbours, and to about 0.03 electron. In our tests an imbalance of under 0.2 electron followed the gradient poorly. In a few test crystals an s electron was worth about −19 mm/s of shift, and a p electron +1.", "The remaining notes are on the crystal's structure and ground state.", "Learned potentials relaxed some other structures of this formula and put them higher, and DFT didn't calculate them, so one may still be lower."]}, "run_times": {"this_property": ["r²SCAN single point with electric field gradients, 2 runs (6 atoms): 17 s (1,320 k-points) and 31 s (2,772 k-points) on 16 vCPUs (AMD EPYC).", "r²SCAN single point (6 atoms, 630 k-points): 25 s on 4 vCPUs (AMD EPYC).", "Together these used 14 vCPU-minutes."]}}